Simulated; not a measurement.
{"formula": "CsNaHfSe3", "space_group": "Cmcm", "property": "Bader charges", "method": {"name": "r²SCAN+rVV10, with Bader's analysis of the density", "program": "our DFT code", "known_error": "In our tests on over 100 crystals, our DFT code's and VASP's mean charges of an element differed by 0.01 e in the median, and by about 0.3 e at most, in perchlorates, where our DFT code's match a calculation with all the electrons."}, "notes": ["Sites are numbered by element in the order of the structure's list, and are given only where an element's atoms differ by 0.05 e or more.", "A Bader charge is not an oxidation state: in a salt it's usually smaller, and in an alloy it also counts how the atoms share the space.", "Our own script averages the atoms' charges, and gives any maximum of the density on a bond between two like atoms of a non-metal or metalloid to those atoms.", "The values leave out spin–orbit coupling.", "The remaining notes are on the crystal's structure and ground state.", "The gap in r²SCAN+rVV10 is typically 20 to 30% too narrow, by our tests."], "values": {"mean_charges_e": {"Cs": 0.82, "Na": 0.85, "Hf": 2.04, "Se": -1.23}, "charges_of_unlike_sites_e": {"Se1": -1.2, "Se2": -1.25}, "mean_basin_volumes_Å3": {"Cs": 41.1, "Na": 9.7, "Hf": 14.7, "Se": 41.7}}, "structure": {"cell": {"a": 7.585, "b": 13.81, "c": 7.281}, "sites": [["Cs", "4c", 0, 0.24, 0.25], ["Na", "4c", 0, 0.9299, 0.25], ["Hf", "4c", 0, 0.5523, 0.25], ["Se", "4c", 0, 0.7288, 0.25], ["Se", "8e", 0.2666, 0, 0]], "relaxed_in": "r²SCAN+rVV10", "starting_structure": "a calculated one from the Alexandria database"}, "ground_state": {"method": "r²SCAN+rVV10", "program": "our DFT code", "energy_above_hull_meV_per_atom": 43, "magnetic_order": "none"}, "run_times": {"this_property": ["Our DFT code, r²SCAN+rVV10 single point with Bader charges (12 atoms, 5×5×5 k-mesh): 65 s on 4 vCPUs (Intel Xeon)."]}}